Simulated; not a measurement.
{"formula": "NbN", "space_group": "Fm-3m", "property": "the elastic constants, and the bulk, shear and Young's moduli", "method": {"name": "small strains, starting from the crystal as relaxed in r²SCAN+rVV10", "program": "our DFT code", "run_in": "r²SCAN+rVV10", "as_run": ["Our DFT code strained the relaxed crystal, in r²SCAN+rVV10."], "in_general": "The cell is strained slightly along each independent direction, its atoms are relaxed, and the elastic constants are read from the stresses, in the ground state's own method and magnetic order. The moduli are Hill's means for a dense polycrystal at 0 K. They say how a perfect crystal gives at first, and nothing of when it yields or breaks. Our DFT code, VASP or ABINIT gives the forces and stresses, and our own scripts fit the constants to them. Outside our DFT code they also relax the atoms, and they correct VASP's stress for its cutoff."}, "notes": ["Our DFT code strained the relaxed crystal, in r²SCAN+rVV10."], "caution": "Some of these results are doubtful; see the notes after them.", "values": {"bulk_modulus_in_GPa": 332, "shear_modulus_in_GPa": 134, "Young's_modulus_in_GPa": 354}, "structure": {"cell": {"a": 4.403}, "sites": [["Nb", "4a", 0, 0, 0], ["N", "4b", 0.5, 0.5, 0.5]], "relaxed_in": "r²SCAN+rVV10", "starting_structure": "a measured one from the Crystallography Open Database"}, "notes_on_the_results": {"notes": ["Elastic constants in GPa (atoms relaxed under strains of about 2%): C₁₁ = 723, C₁₂ = 136, C₄₄ = 74.1.", "A polycrystal, by Hill's mean: bulk modulus 332 GPa, shear modulus 134 GPa, Young's modulus 354 GPa, Poisson's ratio 0.32. The crystal is so anisotropic that the mean is only a rough guide, since Reuss's and Voigt's bounds put the shear modulus between 106 and 162 GPa."]}, "run_times": {"this_calculation": ["Our DFT code, r²SCAN+rVV10 relaxation in a fixed cell for the elastic constants, 2 runs (2 atoms, 26×26×26 k-mesh, 1 step): 5 to 12 s each on 16 vCPUs (AMD EPYC)."]}}